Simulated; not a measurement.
{"formula": "Zr8ZnC4", "space_group": "I4/m", "property": "orbital make-up of the electronic states", "method": {"name": "r²SCAN, with Löwdin's projections of the states", "program": "our DFT code", "known_error": "In our tests on 61 crystals, our DFT code and VASP agreed within 0.05 eV on a centre and 1 point on a share nine times in ten, but another choice of orbitals often changes a share by 10 to 60% of itself, and typically moves a centre by 0.1 eV, or by 0.3 for an early metal's d and 0.7 for a metal's p."}, "notes": ["Our DFT code projects the states on free atoms' orbitals, made orthogonal by Löwdin's method, and our own script averages over energy, so counts and shares are approximate.", "A shell's centre is the mean energy of the middle 80% of its filled states, over all its element's atoms, and its marks are the means around their 10% and 90% points. Its count includes its share of the bonds, so a formally empty shell has one too.", "In our tests against measurement (in arXiv:1505.05245 and arXiv:2007.11150), r²SCAN put the d states of Zn and Cd 1.6 to 3.2 eV too high.", "Energies are from the Fermi level, and states are counted down to −17 eV. A shell may have gaps between its marks, so its centre is a mean and needn't be a level. Weight in a distant band can pull a mark far out, and the centre too.", "Densities of states are of both spins, and are converged to about 5%, except beside narrow peaks and in dips. Those at the Fermi level are averaged over about 0.1 eV, so beside a steep edge they take in its tail.", "The rest of the states lies in shells that aren't named, such as most elements' outer s, or in no orbital, as between the atoms. Most metals' empty p shells aren't projected on, so their neighbours' counts and shares take in part of that weight."], "structure": {"cell": {"a": 11.518, "c": 3.369}, "sites": [["Zr", "8h", 0.0425, 0.3411, 0], ["Zr", "8h", 0.3155, 0.3536, 0], ["Zn", "2a", 0, 0, 0], ["C", "8h", 0.1549, 0.6803, 0]], "relaxed_in": "r²SCAN", "starting_structure": "a calculated one from the Alexandria database"}, "values": {"filled_shells": {"Zr 4d": {"electrons_per_atom": 2.9, "centre_eV": -2.08, "lower_mark_eV": null, "upper_mark_eV": -0.3}, "Zn 3d": {"electrons_per_atom": 10.0, "centre_eV": -6.68, "lower_mark_eV": -6.8, "upper_mark_eV": -6.6}, "C 2p": {"electrons_per_atom": 3.3, "centre_eV": -3.1, "lower_mark_eV": -4.4, "upper_mark_eV": -1.9}}, "states_at_the_fermi_level_per_eV_per_atom": 0.57, "mean_states_per_eV_per_atom_in_ranges_from_the_fermi_level": {"−1.5 to 0 eV": 0.73, "−0.3 to 0 eV": 0.7, "0 to 0.3 eV": 0.59, "0 to 1.5 eV": 0.45}, "shares_at_the_fermi_level_percent": {"Zr 4d": 79, "C 2p": 5, "the rest": 16}, "states_at_the_fermi_level_per_eV_per_atom_of_its_element": {"Zr 4d": 0.73, "Zn 3d": 0.012, "C 2p": 0.091}}, "ground_state": {"method": "r²SCAN", "program": "our DFT code", "energy_above_hull_meV_per_atom": 91, "magnetic_order": "none"}, "notes_on_the_results": {"notes": ["Part of Zr 4d lies far down, among the s bands, which pull its lower mark down to −6.4 eV, so that isn't given as a value.", "Within 1.5 eV of the Fermi level the density of states, per eV and atom and averaged over about 0.1 eV, is highest (0.93) at −1.15 eV. It stays above half of that from −1.43 to +0.33 eV. Within 1.5 eV of the Fermi level it is lowest (0.38) at +0.95 eV.", "The remaining notes are on the crystal's structure and ground state.", "The crystal's relaxation began in space group C2/m with 13 atoms in the primitive cell, and ended within 0.03 Å of the higher symmetry of space group I4/m."]}, "run_times": {"this_property": ["Our DFT code, r²SCAN single point with density of states (13 atoms, 11×11×11 k-mesh, 20×20×20 k-mesh for the density of states): 2.8 min on 16 vCPUs (AMD EPYC)."]}}